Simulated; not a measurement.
{"formula": "Ca2MgRuO6", "space_group": "P2_1/c", "property": "surface energy and work function", "of": {"face": "(0 0 1)", "terminations": ["Ca2O2, with 2 O at 1.56 Å beneath it as cut", "2 O, with MgRu at 0.35 Å beneath it as cut"]}, "method": {"name": "r²SCAN on a slab", "program": "dft", "known_error": "In our r²SCAN tests on four faces of Fe and Ni, work functions were 0.25 to 1.0 eV too low, and Fe's mean surface energy matched measurement; other magnets' are untested."}, "notes": ["The slab was started in the crystal's magnetic order, and no other was tried at the face.", "The surface stress is rough: in our test on one face of a metal, it went from 0.8 to 1.9 N/m with the mesh and the thickness.", "The moments are sizes, for each element's outermost atoms, however deep those lie. Each is within a sphere whose radius is about 0.4 of its atom's shortest bond, so a change in that bond at the face changes the value by that alone.", "The cut breaks 20.2 Ca–O (2.34 to 2.68 Å), 3.4 Mg–O (2.04 Å) and 3.4 Ru–O (1.91 Å) bonds per nm², for the two new faces together.", "The slab's two sides differ, so its energy and stress are their means, and any pair of numbers is in the order of the terminations.", "The slab is bare and stoichiometric. A learned potential (PET-OMat) chose its cut and starting positions, from which r²SCAN relaxed it, with its middle held. A reconstruction may have been missed, and no other thickness was tried.", "The remaining notes are on the crystal's structure and ground state.", "Without a U, r²SCAN can turn an insulating oxide or halide with moments into a metal.", "r²SCAN can give a metal moments that are too large, or that the real one lacks, and can choose the wrong order."], "caution": "The crystal's structure or ground state is in some doubt; see the notes after the results.", "values": {"mean_surface_energy_J_per_m2": 1.27, "work_function_eV": [4.37, 5.4], "mean_tensile_surface_stress_averaged_over_directions_N_per_m": 1.1, "outer_atoms_move_out_from_slab_middle_A": [{"O": 0.04, "Ca": -0.2}, {"O": 0.02}], "moment_within_spheres_of_topmost_atoms_μB": [{"Ru": 1.13}, {"Ru": 0.77}], "their_moment_within_spheres_in_the_crystal_μB": [{"Ru": 1.09}, {"Ru": 1.09}]}, "structure": {"cell": {"a": 5.368, "b": 5.527, "c": 9.341, "beta": 125.1}, "sites": [["Ca", "4e", 0.2609, 0.0545, 0.7483], ["Mg", "2a", 0, 0, 0], ["Ru", "2d", 0.5, 0, 0.5], ["O", "4e", 0.1716, 0.0244, 0.2586], ["O", "4e", 0.2563, 0.6962, 0.0446], ["O", "4e", 0.3559, 0.2148, 0.0472]], "relaxed_in": "r²SCAN", "starting_structure": "a calculated one from the Alexandria database", "slab": {"atoms": 40, "thickness_A": 15.3, "surface_cell": {"a": 5.37, "b": 5.53, "gamma": 90.0}}}, "ground_state": {"method": "r²SCAN", "program": "dft", "energy_above_hull_meV_per_atom": 0, "magnetic_order": "ferromagnetic"}, "notes_on_the_results": {"notes": ["The remaining notes are on the crystal's structure and ground state.", "The ground state leaves out spin–orbit coupling, which is strong on Ru, and can change or remove the moments, and with them the order and any gap."]}, "run_times": {"this_property": ["The learned potential PET-OMat, first guess at the structure, which DFT may not use (20 atoms): 7 s on 4 vCPUs (AMD EPYC).", "The learned potential PET-OMat, screening and relaxations of candidate slabs, 3 runs (at most 96 atoms): from 1.9 min (1 face) to 6.4 min (14 faces) on 16 vCPUs, summing to 11 min.", "r²SCAN relaxation in a fixed cell, 3 runs (40 atoms, spin-polarised, cell with vacuum): from 1.8 min (35 k-points, 5 steps) to 2.7 min (49 k-points, 5 steps) on 16 vCPUs (AMD EPYC), summing to 6.5 min.", "r²SCAN single point, 6 runs (spin-polarised): from 58 s (20 atoms, 1,056 k-points) to 3.7 min (40 atoms, 110 k-points, cell with vacuum) on 16 vCPUs (AMD EPYC), summing to 13 min.", "r²SCAN single point with band energies (40 atoms, 88 k-points, bands at 29 k-points, spin-polarised, cell with vacuum): 4.1 min on 16 vCPUs (AMD EPYC).", "Together these used 9.3 vCPU-hours.", "These runs were for 3 cuts of its faces together."]}}